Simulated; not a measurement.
{"formula": "BaSi2P2", "space_group": "P4_2mc", "property": "point defect", "of": {"defect": "Ba vacancy", "site": ["Ba", "2a", 0, 0, 0]}, "method": {"name": "r²SCAN supercell at one k-point, searched from several starting structures in PBEsol, corrected for its size, and set against HSE06's band edges", "program": "VASP 6.6.1, with our DFT code for the band edges and the permittivity, and pydefect 0.10.1 for the correction"}, "notes": ["Charges from +2 to −2 were calculated, in a supercell of 60 atoms whose images lie 10.6 Å apart. There, at one mean-value k-point, away from Γ, VASP relaxed nine defect structures with PBEsol, and then, with r²SCAN, the best at each charge that the defect held. A relaxation stops, often at its first step in the second functional, once it is predicted to gain under 4 meV more in the first or 8 meV in the second, and that gain is counted. One that runs out of steps may have up to 50 meV left. The size correction (after Kumagai and Oba) uses a static permittivity of 14.7 to 16.7 by axis. Of two sites it is on the one that is lowest at a charge of 0, by 0.54 eV in PBEsol. Its other charges were started only there, and on another site its levels may differ.", "Two or more of the vacancy's holes can bond the anions around it in many ways, and the search began from few of those. In our tests on cations' vacancies a wider one lowered some states by over 1 eV, and changed the stable charges of 25 of 38, mostly by adding a positive one low in the gap. So at the charges that hold that many holes the energy may be too high, and a stable charge or a level may be missing or wrong. Whether a charge more positive than −1 is stable isn't known, since that turns on an energy that this method can't give."], "caution": "Some of these results are doubtful; see the notes after them.", "structure": {"cell": {"a": 7.509, "c": 8.347}, "sites": [["Ba", "2a", 0, 0, 0], ["Ba", "2c", 0, 0.5, 0.0302], ["Si", "4e", 0.1671, 0.5, 0.6136], ["Si", "4e", 0.3347, 0.5, 0.3704], ["P", "8f", 0.2382, 0.257, 0.7578]], "relaxed_in": "r²SCAN", "starting_structure": "a guess, made by putting other elements into another crystal's structure, and relaxing or resizing it with learned potentials"}, "values": {"host_band_gap_eV": 1.34, "stable_charges": [-1, -2], "further_charges_may_be_stable": true, "transition_levels": [{"charges": "-1/-2", "above_valence_band_eV": null, "below_conduction_band_eV": null}], "formation_energy_with_fermi_level_at_valence_band_top_eV": {"-1": null, "-2": 1.81}, "formation_energy_with_fermi_level_in_mid_gap_eV": 0.47, "growth_for_these_energies": {"favours_the_defect": "most", "chemical_potentials_from_elements_at_0_K_eV": {"Ba": -2.76}, "in_equilibrium_with": ["elemental Si", "solid BaSi₇P₁₀ from OQMD"]}, "opposite_growth": {"chemical_potentials_from_elements_at_0_K_eV": {"Ba": -2.0}, "in_equilibrium_with": ["elemental Si", "solid Ba₃Si₂P₄ (structure by analogy)"], "adds_to_formation_energy_eV": 0.76}}, "ground_state": {"method": "r²SCAN", "program": "our DFT code", "energy_above_hull_meV_per_atom": 0, "magnetic_order": "none"}, "notes_on_the_results": {"notes": ["Aligned by the mean electrostatic potential, HSE06's valence-band top lies 0.26 eV below r²SCAN's, and its conduction-band bottom 0.20 eV above r²SCAN's, whose gap is 0.87 eV with the supercell's settings. Unless it is said below, a deep level stays put while those edges move, so its depth changes by that edge's shift.", "The level (−1/−2) isn't settled: at a charge of −1, its hole might trap itself in so polar a crystal, and no distortion that would trap it was calculated. It isn't known whether the defect can turn positive.", "At a charge of −2, its 8 nearest P (at first 3.32 to 3.40 Å away) move about 0.05 Å outwards, and its 2 nearest Ba (at first 3.76 Å away) move about 0.35 Å inwards.", "These further numbers aren't settled. With a calculated band mass of 0.31 free-electron masses, a hydrogen-like model would bind the hole at a charge of −1 by roughly 0.066 eV.", "These numbers aren't settled, and are only for information. With the Fermi level at the valence-band top, the formation energy came out at 1.73 eV or less at a charge of 0 and 1.74 eV or less at −1. A bound isn't a run's energy, but that of the next charge with a weakly bound carrier added.", "With the Fermi level less than 0.43 eV below the conduction-band bottom its energy is below zero, so it would form until it had pushed the Fermi level back.", "The remaining notes are on the crystal's structure and ground state.", "At its size, the gap in r²SCAN is typically 20 to 40% too narrow, by our tests, and can be under half the real one."], "on_the_method": {"known_error": "This sort of defect wasn't checked systematically, but donors' levels deeper than 0.1 eV were 0.4 eV from measured ones on average, and anion vacancies' 0.6 eV; formation energies were 0.5 eV off for Schottky and Frenkel pairs, nearly all in halides, and a like calculation of neutral oxygen vacancies was 0.8 eV off."}}, "run_times": {"this_property": ["Our DFT code, r²SCAN single point (20 atoms, 3×3×3 k-mesh): 17 s on 4 vCPUs (Intel Xeon).", "Our DFT code, HSE06 single point with band energies (20 atoms, 32 k-points, bands at 2 k-points): 4.5 min on 16 vCPUs (Intel Xeon).", "Our DFT code, r²SCAN single point with band energies (20 atoms, 54 k-points, bands at 4 k-points): 25 s on 4 vCPUs (Intel Xeon).", "Our DFT code, r²SCAN DFPT Γ-point phonons, permittivity and Born charges with their ground state (20 atoms, 48 k-points, further k-points of its own for the field's response): 1.7 min on 16 vCPUs (AMD EPYC).", "pydefect, finite-size charge corrections, 7 runs: 2 to 4 s each on 4 vCPUs, summing to 18 s.", "Its runs, timed or not, include those on the perfect crystal, and any on an element, but not those behind its hull of competing phases."]}}